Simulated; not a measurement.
{"formula": "Sr3AlO4F", "space_group": "I4/mcm", "property": "surface energy and band edges", "of": {"face": "(1 1 2)", "termination": "half a plane of Sr4O2, with 2 O at 1.06 Å beneath it as cut"}, "method": {"name": "r²SCAN on a slab, with HSE06 for the band edges that are marked so", "program": "dft", "known_error": "In our tests on ten faces, ionisation energies were on average 0.4 eV off in HSE06 and 0.8 in r²SCAN, and up to 1.1 and 1.7 too low (MgO), and seven faces' affinities 0.3 and 0.4 eV off on average, and up to 0.9 and 1.2; the surface energy is untested."}, "notes": ["The cut leaves half of one plane on each side, and a face that ends in a whole plane can have very different values.", "The cut breaks 28.5 Sr–O (2.45 to 2.84 Å) and 5.7 Sr–F (2.51 to 2.79 Å) bonds per nm², for the two new faces together.", "The slab is bare and stoichiometric. A learned potential (PET-OMat) chose its cut and starting positions, from which r²SCAN relaxed it, with its middle held. A reconstruction may have been missed.", "The remaining notes are on the crystal's structure and ground state.", "The gap in r²SCAN is typically 20 to 30% too narrow, by our tests."], "values": {"surface_energy_J_per_m2": 1.01, "ionisation_energy_eV": 2.96, "electron_affinity_eV": -2.1, "ionisation_energy_hse06_eV": 3.64, "electron_affinity_hse06_eV": -2.29, "tensile_surface_stress_averaged_over_directions_N_per_m": -0.2, "outer_atoms_move_out_from_slab_middle_A": {"O": -0.22, "Sr": {"least": -0.47, "greatest": -0.13}}}, "structure": {"cell": {"a": 6.754, "c": 11.158}, "sites": [["Sr", "4a", 0, 0, 0.25], ["Sr", "8h", 0.1677, 0.6677, 0], ["Al", "4b", 0, 0.5, 0.25], ["O", "16l", 0.1426, 0.6426, 0.3517], ["F", "4c", 0, 0, 0]], "relaxed_in": "r²SCAN", "starting_structure": "a calculated one from the Materials Project", "slab": {"atoms": 90, "thickness_A": 18.1, "surface_cell": {"a": 7.34, "b": 9.55, "gamma": 90.0}}}, "ground_state": {"method": "r²SCAN", "program": "dft", "energy_above_hull_meV_per_atom": 0, "magnetic_order": "none"}, "notes_on_the_results": {"notes": ["The slab's lowest empty level lies 2.6 eV below the crystal's conduction band. It isn't counted as a state of the face, since it is bound by under 0.7 eV, if at all, and so probably spreads into the vacuum.", "Another cut of this face gives 1.01 J/m²."]}, "run_times": {"this_property": ["The learned potential PET-OMat, first guess at the structure, which DFT may not use (18 atoms): 23 s on 4 vCPUs (Intel Xeon).", "The learned potential PET-OMat, screening and relaxations of candidate slabs, 3 runs (at most 128 atoms): from 1.8 min (1 face) to 6.5 min (12 faces) on 16 vCPUs, summing to 10 min.", "r²SCAN relaxation in a fixed cell, 10 runs (6 k-points, cell with vacuum): from 29 s (72 atoms, 5 steps) to 1.9 min (108 atoms, 6 steps) on 16 vCPUs, summing to 11 min.", "r²SCAN single point, 15 runs (cell with vacuum): from 17 s (54 atoms, 4 k-points) to 61 s (90 atoms, 9 k-points) on 16 vCPUs, summing to 8.4 min.", "r²SCAN single point, 3 runs: from 19 s (18 atoms, 48 k-points) to 31 s (36 atoms, 30 k-points) on 4 vCPUs (Intel Xeon), summing to 78 s.", "r²SCAN single point with band energies, 5 runs (cell with vacuum): from 91 s (90 atoms, 9 k-points, bands at 17 k-points) to 3.2 min (108 atoms, 6 k-points, bands at 17 k-points) on 16 vCPUs (Intel Xeon), summing to 11 min.", "r²SCAN single point with band energies (18 atoms, 3×3×3 k-mesh, bands at 1 k-point): 8 s on 4 vCPUs (Intel Xeon).", "HSE06 single point with band energies (18 atoms, 3×3×3 k-mesh, bands at 3 k-points): 20 s on 16 vCPUs (Intel Xeon).", "HSE06 single point, 5 runs (cell with vacuum): from 65 s (72 atoms, 2 k-points) to 2.1 min (72 atoms, 4 k-points) on 16 vCPUs (Intel Xeon), summing to 8.0 min.", "Together these used 13 vCPU-hours.", "These runs were for 5 cuts of its faces together."]}}